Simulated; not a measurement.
{"formula": "Nd2Zr2O7", "space_group": "Fd-3m", "property": "the electronic and static permittivities, Born charges and optical vibrations at Γ", "method": {"name": "the dielectric response, starting from the crystal as relaxed in revPBE+D3", "program": "our DFT code", "run_in": "revPBE+D3", "as_run": ["Our DFT code calculated the response to a field and the vibrations at Γ by perturbation theory in revPBE+D3, for the relaxed crystal."], "by_quantity": ["birefringence: revPBE+D3, of the electrons alone, at long wavelengths; in size", "refractive index: revPBE+D3, of the electrons alone, at long wavelengths"], "in_general": "Perturbation theory gives the electronic permittivity and, except in most magnets, the Born charges. Where it can't take the ground state's functional, another stands in. Harmonic vibrations give the ions' part. Against measurements, r²SCAN's electronic permittivity was typically 5% off (HSE06's 2%), at worst 31% high or 66% low, and the top frequency 3%. Across 120 crystals, r²SCAN's static permittivity was typically 4% off below 20, and 21% above. Our DFT code gives the electrons' response and force constants. A repeat uses VASP. Our own scripts take slopes where runs give only forces or Berry phases, impose symmetry and sum rules, find the modes, and apply Gonze and Lee's formulas.", "caveats": ["Our PAW files hold the 4f electrons of Nd in the core, as those of a trivalent ion, so its 4f moments and levels are left out unless a method treats that shell by name."]}, "notes": ["Our DFT code calculated the response to a field and the vibrations at Γ by perturbation theory in revPBE+D3, for the relaxed crystal."], "structure": {"origin_choice": 2, "cell": {"a": 10.707}, "sites": [["Nd", "16c", 0, 0, 0], ["Zr", "16d", 0.5, 0.5, 0.5], ["O", "8a", 0.125, 0.125, 0.125], ["O", "48f", 0.4154, 0.125, 0.125]], "relaxed_in": "revPBE+D3", "starting_structure": "a measured one from the Crystallography Open Database"}, "values": {"electronic_permittivity": 4.78, "static_permittivity": 37.8, "refractive_index": 2.187, "birefringence": 0, "lowest_optical_vibration_at_Γ_in_cm⁻¹": 39, "highest_vibration_at_Γ_without_the_longitudinal_shift_in_cm⁻¹": 741, "highest_vibration_at_Γ_with_the_longitudinal_shift_in_cm⁻¹": 741}, "notes_on_the_results": {"notes": ["Electronic permittivity ε∞, with the ions held: 4.78. Well below the gap and above the vibrations, the mean gives a refractive index of 2.187.", "Born charges in e, as means over directions: Nd +4.15, Zr +5.72 (principal values +4.98, +6.09 and +6.09), O1 −2.83, O2 −2.82 (principal values −4.03, −2.49 and −1.94).", "Static permittivity, with the ions free and the cell held: 37.8. Of the 33.0 that the ions add to the mean, 10.6 comes from the vibration at 182 cm⁻¹ (kinetic energy 45% Zr, 43% O and 12% Nd), 10.1 from that at 116 cm⁻¹ (79% Nd and 14% O) and 7.78 from that at 319 cm⁻¹ (53% Zr and 38% O). The lowest vibration that adds 0.1 or more is at 87 cm⁻¹ (47% Zr, 41% Nd and 12% O), and adds 3.61. The polar vibrations' mean frequency, weighted by what each adds and taken over inverse squares, is 143 cm⁻¹.", "Optical vibrations at Γ, without the longitudinal shift, run from 39 to 741 cm⁻¹, and number 63. The lowest one's kinetic energy is 99% Nd, and the highest one's 100% O. With the field that a long polar wave brings, the polar vibrations reach 654 cm⁻¹ at most, so the highest frequency is still the 741 of one that isn't polar."]}, "run_times": {"this_calculation": ["Our DFT code, revPBE+D3 DFPT Γ-point phonons, permittivity and Born charges with their ground state (22 atoms, 3×3×3 k-mesh, 4×4×4 k-mesh for the field's response in a reduced basis): 93 s on 16 vCPUs (Intel Xeon)."]}}